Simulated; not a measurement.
{"formula": "KZnAsCl6", "space_group": "P312", "property": "relaxed structure and formation energy", "method": {"name": "r²SCAN+rVV10", "program": "dft"}, "notes": ["A learned potential took the relaxation's first steps, and DFT finished it. No distortion of lower symmetry was looked for, except any that an order of spins or orbitals brings, so the crystal may be unstable against one.", "The hull is built from a list of measured and predicted phases of these elements, in the same method. Most of those were relaxed by a learned potential and then loosely by DFT, which in a few left the potential's cell as it was.", "The formation energy is relative to bcc K, hcp Zn, grey As and Cl₂ molecules.", "Our list of phases has no other structure of this formula, so none was compared.", "The gap of a halide in r²SCAN+rVV10 is typically 25 to 35% too narrow, by our tests."], "values": {"formation_energy_eV_per_atom": -1.34, "energy_above_hull_meV_per_atom": 65, "cohesive_energy_eV_per_atom": 2.84, "band_gap_eV": 3.73, "gap_is_direct": false, "least_direct_gap_eV": 3.75, "density_g_per_cm3": 2.7, "volume_Å3_per_atom": 26.75, "magnetic_order": "none", "dimensions_of_bonding": 3, "is_polar": false, "nearest_neighbours_Å": {"Zn–Cl": 2.46, "As–Cl": 2.5, "K–Cl": 3.07}, "neighbours": {"K": "6 Cl at 3.07 Å [KCl₆ octahedron, angles 84 to 97°]", "Zn": "6 Cl at 2.46 Å [ZnCl₆ octahedron, angles 84 to 96°]", "As": "6 Cl at 2.50 Å [AsCl₆ octahedron, angles 82 to 96°]", "Cl": "1 Zn at 2.46 Å, 1 As at 2.50 Å (Zn–Cl–As 97°) and 1 K at 3.07 Å"}, "lowest_mixture_of_other_formulas": [{"formula": "AsCl3", "space_group": "P2_12_12_1", "share_of_atoms": 0.444, "formation_energy_eV_per_atom": -0.905, "structure_is_from": "the Materials Project"}, {"formula": "K2ZnCl4", "space_group": "Pna2_1", "share_of_atoms": 0.389, "formation_energy_eV_per_atom": -1.967}, {"formula": "ZnCl2", "space_group": "P4_2/nmc", "share_of_atoms": 0.167, "formation_energy_eV_per_atom": -1.424, "structure_is_from": "the Materials Project"}], "energy_above_that_mixture_meV_per_atom": 65}, "structure": {"cell": {"a": 6.411, "c": 6.765}, "sites": [["K", "1a", 0, 0, 0], ["Zn", "1d", "1/3", "2/3", 0.5], ["As", "1f", "2/3", "1/3", 0.5], ["Cl", "6l", 0.0057, 0.372, 0.2901]], "relaxed_in": "r²SCAN+rVV10", "before_relaxation": {"source": "a calculated one from the Alexandria database", "space_group": "P312", "cell": {"a": 6.524, "c": 7.04}, "sites": [["K", "1a", 0, 0, 0], ["Zn", "1d", "1/3", "2/3", 0.5], ["As", "1f", "2/3", "1/3", 0.5], ["Cl", "6l", 0.004, 0.3739, 0.2966]]}}, "notes_on_the_results": {"notes": ["Through its 6 Cl, Zn shares edges with 3 As. Through its 6 Cl, As shares edges with 3 Zn. That count leaves out K.", "No moments survive from a start with parallel spins.", "The band gap is indirect, from a point near k = (0.29, −0.14, 0.44) to a point near k = (0.67, −0.33, 0.22). The least direct gap lies at a point near k = (0.67, −0.33, 0.22). Here k is in the reciprocal axes of the conventional cell."], "on_the_method": {"known_error": "On compounds with a large volume per atom in our tests, it missed measured formation enthalpies by 0.06 eV per atom and volumes by 1.7% on average. Its competing phases and elements may have used any of our builds. Put on one zero, their energies agreed within 0.13 meV per atom in nine of ten, but about one magnetic run in fifty ended in another state."}}, "run_times": {"relaxation_and_ground_state": ["The learned potential PET-MAD, first guess at the structure, which DFT may not use (9 atoms): 16 s on 4 vCPUs (AMD EPYC).", "r²SCAN+rVV10 single point, 2 runs (9 atoms): 16 s (4×4×4 k-mesh, spin-polarised) and 20 s (192 k-points) on 4 vCPUs (Intel Xeon).", "r²SCAN+rVV10 relaxation (9 atoms, 4×4×4 k-mesh, 6 steps): 26 s on 4 vCPUs (Intel Xeon).", "r²SCAN+rVV10 single point with band energies, 3 runs (9 atoms, 4×4×4 k-mesh): from 22 s (bands at 24 k-points) to 30 s (bands at 56 k-points) on 4 vCPUs (Intel Xeon), summing to 78 s.", "Together these used 10 vCPU-minutes."]}}